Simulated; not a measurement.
{"formula": "Mn2PdAu5", "space_group": "Pbam", "property": "Mössbauer parameters", "of": {"nucleus": "197Au"}, "method": {"name": "r²SCAN", "program": "dft", "known_error": "Those of linear gold(I) were 11 to 38% too small, and those of square-planar gold(III) up to 1.9 mm/s off, most of all where the measured one is near zero. These runs use the DFT code's usual PAW data, as the ground state did."}, "notes": ["The hyperfine field rests on the calculated magnetic order, leaves out its orbital and dipolar parts, which can be as large, and isn't given as a value. It has hardly been tested at this nucleus, and may be several times off.", "Spin–orbit coupling is left out, which can move the gradients at and beside Au. In our tests it moved some heavy elements' by next to nothing, and Bi's in Bi₂Se₃ by over half.", "The gradients are those of the magnetic state, whose order, uneven filling of the orbitals or slight distortion can give a site a gradient or an asymmetry that the structure's symmetry forbids.", "A range runs over a site's atoms, which the magnetic state makes differ.", "The remaining notes are on the crystal's structure and ground state.", "A non-collinear magnetic order, of which none was calculated, may be lower.", "r²SCAN can give a metal moments that are too large, or that the real one lacks, and can choose the wrong order."], "caution": "Some of these results are doubtful; see the notes after them.", "structure": {"cell": {"a": 5.734, "b": 11.406, "c": 4.069}, "sites": [["Mn", "4g", 0.2447, 0.1217, 0], ["Pd", "2b", 0, 0, 0.5], ["Au", "2d", 0, 0.5, 0.5], ["Au", "4g", 0.245, 0.8765, 0], ["Au", "4h", 0.002, 0.2492, 0.5]], "relaxed_in": "r²SCAN", "starting_structure": "a calculated one from the Alexandria database"}, "values": {"sites": {"Au1": {"isomer_shift_mm_per_s": null, "quadrupole_splitting_mm_per_s": {"from": -0.79, "to": -0.75}, "Vzz_1e21_V_per_m2": {"from": -7.26, "to": -6.73}, "asymmetry": {"from": 0.43, "to": 0.56}, "contact_hyperfine_field_T": null}, "Au2": {"isomer_shift_mm_per_s": null, "quadrupole_splitting_mm_per_s": -0.77, "Vzz_1e21_V_per_m2": {"from": -7.29, "to": -7.05}, "asymmetry": {"from": 0.28, "to": 0.38}, "Vzz_axis": "along c", "contact_hyperfine_field_T": null}, "Au3": {"isomer_shift_mm_per_s": null, "quadrupole_splitting_mm_per_s": {"from": -0.7, "to": -0.68}, "Vzz_1e21_V_per_m2": {"from": -6.52, "to": -5.99}, "asymmetry": {"from": 0.32, "to": 0.63}, "contact_hyperfine_field_T": null}}}, "ground_state": {"method": "r²SCAN", "program": "dft", "energy_above_hull_meV_per_atom": 25, "magnetic_order": "antiferromagnetic"}, "notes_on_the_results": {"notes": ["The parameters are for atoms at rest. Velocities are for the γ ray of 77.3 keV. The splitting has the sign of eQVzz, for the ground level's tabulated quadrupole moment Q of +547 mb (Stone, IAEA, INDC(NDS)-0833, 2021). A site's number counts its element's sites in the structure's order.", "At Au1 the isomer shift comes out as +1.32 mm/s.", "At Au1, a coarser mesh of k-points changes the quadrupole splitting by 0.05 mm/s.", "At Au1 the calculation gives a contact hyperfine field of zero.", "At Au2 the isomer shift comes out as +1.40 to +1.42 mm/s.", "At Au2 the calculation gives a contact hyperfine field of size 10.9 to 44.6 T.", "At Au3 the isomer shift comes out as +1.13 to +1.22 mm/s.", "At Au3 the calculation gives a contact hyperfine field of size 13.9 to 75.2 T.", "By Löwdin's projections in the DFT code, Au1's d orbitals hold 9.73 electrons, and dxy + dx²−y² − (dxz + dyz)/2 − dz² is 0.00, with z along the axis of Vzz; Au2's d orbitals hold 9.73 electrons, and dxy + dx²−y² − (dxz + dyz)/2 − dz² is 0.00, with z along the axis of Vzz; Au3's d orbitals hold 9.73 electrons, and dxy + dx²−y² − (dxz + dyz)/2 − dz² is 0.00, with z along the axis of Vzz. These counts move charge from anions to cations, so they compare only between sites with like neighbours, and to about 0.03 electron. A positive imbalance makes Vzz more positive, but uneven p orbitals, which aren't counted, often outweigh it.", "The isomer shift is against a source in Pt, from the density at the nucleus by a straight line that is fitted to the measured shifts of 12 sites. It misses those by nearly a fifth of their range, so the shift isn't given as a value."]}, "run_times": {"this_property": ["r²SCAN single point with electric field gradients (32 atoms, 192 k-points, spin-polarised): 8.4 min on 16 vCPUs (Intel Xeon).", "r²SCAN single point with electric field gradients on a coarser k-mesh as a check (32 atoms, 100 k-points, spin-polarised): 3.4 min on 16 vCPUs (Intel Xeon).", "r²SCAN single point (32 atoms, 192 k-points, spin-polarised): 6.9 min on 16 vCPUs (Intel Xeon).", "Together these used 5.0 vCPU-hours."]}}